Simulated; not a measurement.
{"subject": "A step of wet etching: the Si–O bond of Si(CH₃)(OH)₂–OSi(OH)₃, attacked in water by H₂PO₄⁻, with 3 further water molecules", "context": "The cluster is a free molecule that stands for one site of a low-k organosilicate, with no lattice to hold it. The etchant is met in hot phosphoric acid. Clusters and etchants are crossed systematically, so this needn't be a workable etch, and one step's rate isn't a film's etch rate.", "cluster_smiles": "C[Si:1](O)(O)[O:2][Si](O)(O)O", "etchant_smiles": "[O-:3]P(O)(O)=O", "numbered_atoms": "1 is the centre, 2 leaves it, and 3 or an atom like it attacks. Protons on N, O, S and halogens are free to move, so the names are of the starting forms.", "total_charge": -1, "method": {"search": "A learned potential (OrbMol-v2), with a correction for the solvent that we fitted to DFT, searched at random for the complexes, intermediates and saddles, with protons passing directly or by way of the other molecules. It kept only paths on which the named etchant breaks the named bond, though a water may bind the centre too, and which leave the cluster's other bonds whole. So an attack by another of the molecules, on another bond or on a capping group may be faster. Most of that search ran on a quicker network that we taught to copy the potential, which then refined the lowest. All structures are closed shells, so no path by way of radicals, or of the solid's own electrons and holes, was searched.", "structures_and_vibrations": "B3LYP-D4 in PySCF, in a C-PCM continuum of water with SMD's radii (but at least 2 Å for metals), then converged the lowest candidates, followed each saddle downhill to both its ends by relaxations in short steps, and gave the vibrations, by differences of its forces. Its basis is def2-SVP on H to F, and def2-TZVP on heavier atoms without the main groups' f functions, with diffuse functions on N, chalcogens and halogens. Every structure, vibration and energy here is from DFT or beyond. ", "energies": "Final energies are single points by PySCF, in the def2-TZVPD basis with density fitting, in SMD's continuum of water at 25 °C, with SMD18's radii for Br and I and at least 2 Å for each metal. Elements past Kr have def2's scalar-relativistic core potentials, and there is no other relativity, no spin–orbit coupling and no counterpoise correction. The second continuum is C-PCM, with 1.2 times the van der Waals radii (1.32 Å for H, and at least 2.4 Å for metals) and no surface tensions. The values in a vacuum are on the same structures. There most ions with two or more negative charges don't bind their last electrons, which only the basis holds in. CCSD(T) is a composite estimate of its basis limit in a vacuum, with ωB97M-V's solvation energy added: Hartree–Fock in quadruple zeta, MP2's correlation extrapolated from triple and quadruple zeta (both by PySCF), and Psi4's DLPNO-CCSD(T) less its local MP2 in triple zeta, with its normal cut-offs, but for a tight one on pairs and looser ones on triples. The bases are jun-cc-pV(n+d)Z for H, B to F and Al to Cl, cc-pwCVnZ for the d block, and aug-cc-pwCVnZ less its highest diffuse shell for the heavier p block, with core potentials from Cu on. The d block's outer cores and the heavier p block's d shells are correlated, and other cores are frozen. On 14 small reactions of ours, the local approximation was 0.014 eV (0.6% of their mean size) from canonical CCSD(T) on average, and at most 0.04 eV (3%), and bound every complex a little too weakly.", "charges_and_bond_orders": "Charges, Wiberg's bond orders (both in intrinsic atomic orbitals) and frontier levels are ωB97M-V's in SMD. Atoms are numbered by their lines in that point's own structure, and angles are in degrees.", "free_energies": "A free energy adds to each method's energy the zero-point and thermal terms of a rigid rotor and harmonic oscillator, with Grimme's free-rotor entropy for soft modes, at 1 mol/L. Each state is the lowest arrangement that was found for it, with no symmetry number or entropy of conformers, so values are for one bond. Changes of conformer and of hydrogen bonds, the moves of protons away from an intermediate's centre or within the reactants' and products' complexes, and a metal's uptake of water are all taken to be fast.", "barriers_and_rates": "The barrier is the largest rise in free energy along the path, from the separate reactants, their complex, or any intermediate that is reached before that rise's top. B3LYP-D4, with estimated thermal terms, judges which minima off the path are so reached. But where such a minimum seemed deep enough to raise the barrier, and its way in lay within about 30 kJ/mol of that top, ωB97M-V at 25 °C settles it for all methods. Every method's barrier is along the path that is lowest by ωB97M-V, which needn't be its own lowest. Rates are Eyring's, with no tunnelling or recrossing. The continuum is that of pure water at 25 °C at every temperature, which is a rough stand-in for a hot or concentrated bath, and its own entropy is counted in the energy. Bringing molecules together costs a gas's entropy here, so a barrier from the separate reactants probably grows too fast with temperature, by roughly 15 kJ/mol in 100 K, and these rates give no reliable activation energy."}, "known_errors": "These calculations missed their check against measurements, in every method. On 31 measured rates of molecules in water, ωB97M-V's barriers are 13 kJ/mol (17%) off on average, which is over a hundredfold in rate. It orders 49 of 53 clearly different pairs of molecules' rates rightly, but its differences are about as far off as the measured ones are large. Against 19 etch rates of Si, Ge and their compounds, each taken as one site's barrier, it's 27 kJ/mol (30%) off, and orders only 16 of 21 clear pairs rightly, so it doesn't predict selectivities. Its 22 activation energies are 30 kJ/mol (51%) too low on average. No molecule tested an oxidation, fluoride's attack on Si, or any bond of Si or Ge but Si–O, and nothing tested HfO₂, ZrO₂, a low-k film or any III–V compound but AlN. For Si–O bonds, ωB97M-V's barriers are 13 kJ/mol (19%) too high on average for four methylsiloxanes with H₃O⁺ and OH⁻, but 30 (30%) too low against six etch rates of silica. In our own tests, three new searches in place of the one, with an earlier and less thorough way of following them up, moved 102 barriers by 4 kJ/mol (6%) on average, 13 of them by over 10, and by at most 26. Converging and vibrating the structures again in a triple-zeta basis on every atom moved 21 smaller cases' barriers by 1.2 kJ/mol (1.4%) on average, and by at most 4. The forces leave out the grid's response. Adding it, on a finer grid, moved 34 structures' free energies by 0.3 kJ/mol on average (0.4% of a typical barrier), and by at most 3.", "separate_reactants": {"about": "The zero of every level is the cluster alone at 1 mol/L, and the etchant together with its waters at 1 mol/L, each in the continuum.", "cluster": {"centre": "Si2", "centre's_charge": 1.86, "centre's_neighbours": [{"atoms": "Si2–O5", "group": "O(Si), which leaves", "length_ang": 1.644, "bond_order": 0.7, "charge": -1.02, "hydrogen_bonds_accepted": 0}, {"atoms": "Si2–C1", "group": "CH₃", "length_ang": 1.836, "bond_order": 0.81, "charge": -0.94, "angle_from_the_leaving_atom": 112}, {"atoms": "Si2–O3", "group": "OH", "length_ang": 1.657, "bond_order": 0.72, "charge": -0.9, "hydrogen_bonds_accepted": 1, "angle_from_the_leaving_atom": 102}, {"atoms": "Si2–O4", "group": "OH", "length_ang": 1.644, "bond_order": 0.77, "charge": -0.91, "hydrogen_bonds_accepted": 0, "angle_from_the_leaving_atom": 110}], "highest_filled_eV": -11.26, "lowest_empty_eV": 0.559}, "etchant_with_its_waters": {"molecules": "H₂PO₄⁻ + 3 H₂O", "highest_filled_eV": -10.132}}, "mechanism": "associative: the centre takes a new group, and the bond breaks afterwards", "lowest_path_found": [{"point": "the reactants' complex", "molecules": "Si₂CH₈O₆ + H₂PO₄⁻ + 3 H₂O", "free_energy_at_25_C_kJ_per_mol": {"ωB97M-V": -11.8, "PBE0-D3(BJ)": -20.7, "r²SCAN-D4": -24.0, "LC-ωPBE-D3(BJ)": -11.9, "ωB97M-V in C-PCM": -22.0}, "energy_without_thermal_terms_by_ωB97M-V_kJ_per_mol": -88.4, "centre": "Si2", "centre's_charge": 1.83, "centre's_neighbours": [{"atoms": "Si2–O5", "group": "O(Si), which leaves", "length_ang": 1.652, "bond_order": 0.69, "charge": -1.02, "hydrogen_bonds_accepted": 0}, {"atoms": "Si2–C1", "group": "CH₃", "length_ang": 1.838, "bond_order": 0.82, "charge": -0.93, "angle_from_the_leaving_atom": 110}, {"atoms": "Si2–O3", "group": "OH", "length_ang": 1.643, "bond_order": 0.78, "charge": -0.94, "hydrogen_bonds_accepted": 0, "angle_from_the_leaving_atom": 109}, {"atoms": "Si2–O4", "group": "OH", "length_ang": 1.651, "bond_order": 0.74, "charge": -0.92, "hydrogen_bonds_accepted": 1, "angle_from_the_leaving_atom": 108}]}, {"point": "saddle 1", "what": "Between the two ends of its descents, Si2–O14 forms.", "unstable_mode_per_cm": "106i", "that_mode_mostly_changes": ["Si2–O14"], "free_energy_at_25_C_kJ_per_mol": {"ωB97M-V": 49.7, "PBE0-D3(BJ)": 52.8, "r²SCAN-D4": 44.7, "LC-ωPBE-D3(BJ)": 54.5, "ωB97M-V in C-PCM": 40.9}, "energy_without_thermal_terms_by_ωB97M-V_kJ_per_mol": -29.3, "centre": "Si2", "centre's_charge": 1.8, "centre's_neighbours": [{"atoms": "Si2–O5", "group": "O(Si), which leaves", "length_ang": 1.656, "bond_order": 0.69, "charge": -1.02, "hydrogen_bonds_accepted": 0}, {"atoms": "Si2–C1", "group": "CH₃", "length_ang": 1.882, "bond_order": 0.76, "charge": -0.93, "angle_from_the_leaving_atom": 100}, {"atoms": "Si2–O3", "group": "OH", "length_ang": 1.687, "bond_order": 0.69, "charge": -0.87, "hydrogen_bonds_accepted": 1, "angle_from_the_leaving_atom": 118}, {"atoms": "Si2–O4", "group": "OH", "length_ang": 1.682, "bond_order": 0.69, "charge": -0.88, "hydrogen_bonds_accepted": 1, "angle_from_the_leaving_atom": 116}, {"atoms": "Si2–O14", "group": "O(P)", "length_ang": 2.189, "bond_order": 0.25, "charge": -1.01, "hydrogen_bonds_accepted": 0, "angle_from_the_leaving_atom": 81}]}, {"point": "intermediate 1", "what": "an adduct", "molecules": "Si₂CH₁₀PO₁₀⁻ + 3 H₂O", "free_energy_at_25_C_kJ_per_mol": {"ωB97M-V": 49.2, "PBE0-D3(BJ)": 49.5, "r²SCAN-D4": 42.2, "LC-ωPBE-D3(BJ)": 51.4, "ωB97M-V in C-PCM": 38.7}, "energy_without_thermal_terms_by_ωB97M-V_kJ_per_mol": -34.4, "centre": "Si2", "centre's_charge": 1.78, "centre's_neighbours": [{"atoms": "Si2–O5", "group": "O(Si), which leaves", "length_ang": 1.685, "bond_order": 0.65, "charge": -1.02, "hydrogen_bonds_accepted": 0}, {"atoms": "Si2–C1", "group": "CH₃", "length_ang": 1.906, "bond_order": 0.73, "charge": -0.93, "angle_from_the_leaving_atom": 95}, {"atoms": "Si2–O3", "group": "OH", "length_ang": 1.711, "bond_order": 0.65, "charge": -0.87, "hydrogen_bonds_accepted": 1, "angle_from_the_leaving_atom": 120}, {"atoms": "Si2–O4", "group": "OH", "length_ang": 1.702, "bond_order": 0.66, "charge": -0.88, "hydrogen_bonds_accepted": 1, "angle_from_the_leaving_atom": 117}, {"atoms": "Si2–O14", "group": "O(P)", "length_ang": 1.914, "bond_order": 0.39, "charge": -0.98, "hydrogen_bonds_accepted": 0, "angle_from_the_leaving_atom": 85}]}, {"point": "saddle 2", "what": "Between the two ends of its descents, Si2–O5 breaks and H26 moves from O10 to O5.", "unstable_mode_per_cm": "683i", "that_mode_mostly_changes": ["O5–H26", "O10–H26"], "free_energy_at_25_C_kJ_per_mol": {"ωB97M-V": 70.1, "PBE0-D3(BJ)": 65.8, "r²SCAN-D4": 59.8, "LC-ωPBE-D3(BJ)": 67.2, "ωB97M-V in C-PCM": 68.6}, "energy_without_thermal_terms_by_ωB97M-V_kJ_per_mol": 0.8, "centre": "Si2", "centre's_charge": 1.77, "centre's_neighbours": [{"atoms": "Si2–O5", "group": "O(Si), which leaves", "length_ang": 2.001, "bond_order": 0.35, "charge": -0.95, "hydrogen_bonds_accepted": 1}, {"atoms": "Si2–C1", "group": "CH₃", "length_ang": 1.863, "bond_order": 0.81, "charge": -0.91, "angle_from_the_leaving_atom": 88}, {"atoms": "Si2–O3", "group": "OH", "length_ang": 1.74, "bond_order": 0.6, "charge": -0.91, "hydrogen_bonds_accepted": 1, "angle_from_the_leaving_atom": 172}, {"atoms": "Si2–O4", "group": "OH", "length_ang": 1.695, "bond_order": 0.67, "charge": -0.85, "hydrogen_bonds_accepted": 2, "angle_from_the_leaving_atom": 83}, {"atoms": "Si2–O14", "group": "O(P)", "length_ang": 1.697, "bond_order": 0.64, "charge": -0.98, "hydrogen_bonds_accepted": 0, "angle_from_the_leaving_atom": 86}], "other_changing_bonds": [{"atoms": "O5–H26", "length_ang": 1.237, "bond_order": 0.38}, {"atoms": "O10–H26", "length_ang": 1.176, "bond_order": 0.45}]}, {"point": "the products' complex", "molecules": "SiCH₆PO₆⁻ + SiH₄O₄ + 3 H₂O", "free_energy_at_25_C_kJ_per_mol": {"ωB97M-V": -0.9, "PBE0-D3(BJ)": -11.3, "r²SCAN-D4": -12.1, "LC-ωPBE-D3(BJ)": -4.0, "ωB97M-V in C-PCM": -7.6}, "energy_without_thermal_terms_by_ωB97M-V_kJ_per_mol": -73.7, "centre": "Si2", "centre's_charge": 1.83, "centre's_neighbours": [{"atoms": "Si2–O5", "group": "OH(Si), which leaves", "length_ang": 3.523, "bond_order": 0, "charge": -0.92, "hydrogen_bonds_accepted": 1}, {"atoms": "Si2–C1", "group": "CH₃", "length_ang": 1.837, "bond_order": 0.82, "charge": -0.93}, {"atoms": "Si2–O3", "group": "OH", "length_ang": 1.65, "bond_order": 0.73, "charge": -0.9, "hydrogen_bonds_accepted": 1}, {"atoms": "Si2–O4", "group": "OH", "length_ang": 1.635, "bond_order": 0.79, "charge": -0.93, "hydrogen_bonds_accepted": 0}, {"atoms": "Si2–O14", "group": "O(P)", "length_ang": 1.656, "bond_order": 0.68, "charge": -0.99, "hydrogen_bonds_accepted": 0}]}], "barrier": {"at_25_C_kJ_per_mol": {"ωB97M-V": 81.9, "PBE0-D3(BJ)": 86.5, "r²SCAN-D4": 83.8, "LC-ωPBE-D3(BJ)": 79.1, "ωB97M-V in C-PCM": 90.6}, "range_over_the_methods_kJ_per_mol": 11.5, "that_range_as_percent_of_ωB97M-V's_barrier": 14, "by_ωB97M-V_it_runs": "from the reactants' complex to saddle 2", "its_parts_by_ωB97M-V_kJ_per_mol": {"energy_in_a_vacuum": 127.9, "the_continuum": -38.7, "zero_point_energy": -9.0, "thermal_enthalpy": -0.8, "minus_T_times_entropy": 2.5}, "the_same_rise_by_the_structures'_B3LYP-D4_kJ_per_mol": 92.7}, "rates": [{"celsius": 25, "barrier_by_ωB97M-V_kJ_per_mol": 81.9, "log10_of_the_rate_per_second_with_1_mol_per_L_of_etchant": {"ωB97M-V": -1.6, "PBE0-D3(BJ)": -2.4, "r²SCAN-D4": -1.9, "LC-ωPBE-D3(BJ)": -1.1, "ωB97M-V in C-PCM": -3.1}, "log10_of_the_dilute_rate_constant_from_the_separate_reactants_by_ωB97M-V_L_per_mol_s": 0.5}, {"celsius": 80, "barrier_by_ωB97M-V_kJ_per_mol": 82.6, "log10_of_the_rate_per_second_with_1_mol_per_L_of_etchant": {"ωB97M-V": 0.6, "PBE0-D3(BJ)": 0.0, "r²SCAN-D4": 0.4, "LC-ωPBE-D3(BJ)": 1.1, "ωB97M-V in C-PCM": -0.6}}, {"celsius": 160, "barrier_by_ωB97M-V_kJ_per_mol": 100.9, "log10_of_the_rate_per_second_with_1_mol_per_L_of_etchant": {"ωB97M-V": 0.8, "PBE0-D3(BJ)": 1.3, "r²SCAN-D4": 2.0, "LC-ωPBE-D3(BJ)": 1.1, "ωB97M-V in C-PCM": 1.0}}], "net_reaction": {"about": "That bond's reaction with the neutral reagent, between separate molecules in the continuum with no explicit water, each at 1 mol/L but for water, which is pure. Against eight measured equilibria, ωB97M-V's net reactions are 28 kJ/mol (109%) too favourable for the four in which HF replaces a borate's OH, and 6 (47%) off on average for the rest.", "smiles": "C[Si](O)(O)O[Si](O)(O)O + O=P(O)(O)O >> C[Si](O)(O)OP(=O)(O)O + O[Si](O)(O)O", "free_energy_at_25_C_kJ_per_mol": {"ωB97M-V": 4.6, "PBE0-D3(BJ)": 4.4, "r²SCAN-D4": 5.0, "LC-ωPBE-D3(BJ)": 4.0, "CCSD(T)": 4.7, "ωB97M-V in C-PCM": 4.9}, "energy_without_thermal_terms_by_ωB97M-V_kJ_per_mol": 4.4}, "starts_in_the_search": 9506, "series": ["Si–OSi(OH)₃, with OH or CH₃ on the centre, in which what changes is the number of CH₃ groups on the centre", "Si(CH₃)(OH)₂–OSi(OH)₃ with each etchant"], "structures_ang": {"the separate cluster": ["C 2.202 -0.424 -1.219", "Si 0.747 -0.861 -0.187", "O -0.533 -1.465 -1.049", "O 1.252 -1.930 0.954", "O 0.080 0.462 0.525", "Si -1.331 1.271 0.646", "O -1.255 2.757 -0.022", "O -1.730 1.491 2.215", "O -2.477 0.441 -0.173", "H 3.002 0.012 -0.599", "H 1.919 0.311 -1.988", "H 2.605 -1.317 -1.722", "H -0.440 -2.293 -1.544", "H 0.608 -2.295 1.581", "H -0.762 3.458 0.430", "H -1.741 0.724 2.807", "H -2.147 -0.343 -0.656"], "the reactants' complex": ["C 0.739 2.770 2.976", "Si 0.494 1.270 1.943", "O 0.759 -0.088 2.830", "O 1.509 1.309 0.641", "O -1.056 1.240 1.371", "Si -2.171 0.461 0.479", "O -2.206 -1.129 0.836", "O -3.666 1.073 0.748", "O -1.867 0.709 -1.109", "O 1.898 -1.048 -0.542", "P 1.168 -2.283 -0.074", "O 2.206 -3.432 0.340", "O 0.263 -2.110 1.120", "O 0.391 -2.959 -1.281", "O 0.273 2.125 -1.752", "O -1.151 -1.373 -2.700", "O 1.357 -0.068 -3.060", "H 0.590 3.680 2.374", "H 0.022 2.788 3.811", "H 1.758 2.796 3.393", "H 0.627 -0.929 2.320", "H 1.701 0.432 0.203", "H -1.321 -1.575 0.932", "H -4.081 0.911 1.608", "H -1.096 1.307 -1.358", "H 2.913 -3.585 -0.311", "H -1.903 -1.793 -3.145", "H 0.759 2.032 -0.904", "H 0.694 1.439 -2.326", "H -0.221 -2.351 -1.804", "H -1.526 -0.650 -2.137", "H 1.637 -0.447 -2.192", "H 0.508 -0.521 -3.230"], "saddle 1": ["C -0.848 2.446 2.801", "Si -0.103 1.259 1.544", "O 1.493 1.805 1.533", "O -0.407 -0.221 2.284", "O -1.044 1.616 0.229", "Si -1.234 1.287 -1.355", "O -2.401 2.320 -1.889", "O -1.739 -0.258 -1.592", "O 0.045 1.639 -2.304", "O 2.543 -1.921 -0.288", "P 2.087 -0.423 -0.579", "O 3.237 0.427 0.124", "O 2.072 -0.165 -2.068", "O 0.778 -0.138 0.107", "O -1.620 -2.061 0.574", "O -0.019 -1.836 -2.948", "O 0.375 -3.422 -0.650", "H -0.747 3.491 2.465", "H -1.924 2.247 2.938", "H -0.363 2.362 3.788", "H 1.658 2.550 2.130", "H -0.895 -0.124 3.116", "H -3.080 2.599 -1.258", "H -1.144 -0.847 -2.137", "H 0.818 1.018 -2.285", "H 2.788 1.053 0.762", "H -0.367 -3.005 -0.130", "H -1.173 -1.486 1.237", "H -1.784 -1.443 -0.172", "H 0.781 -1.279 -2.812", "H 0.089 -2.548 -2.282", "H 1.787 -2.569 -0.409", "H 0.342 -4.373 -0.471"], "intermediate 1": ["C -1.224 2.803 2.209", "Si -0.261 1.445 1.281", "O 1.253 2.239 1.343", "O -0.603 0.175 2.362", "O -1.189 1.526 -0.123", "Si -1.211 0.836 -1.591", "O -2.442 1.624 -2.348", "O -1.566 -0.771 -1.521", "O 0.142 1.074 -2.481", "O 2.519 -1.678 0.661", "P 2.119 -0.338 -0.071", "O 3.156 0.716 0.495", "O 2.229 -0.479 -1.567", "O 0.725 0.084 0.366", "O -1.562 -2.047 1.011", "O 0.443 -2.395 -2.378", "O 0.669 -3.442 0.205", "H -1.175 3.764 1.671", "H -2.291 2.538 2.304", "H -0.833 2.974 3.227", "H 1.245 3.084 1.814", "H -1.189 0.451 3.083", "H -2.694 1.317 -3.230", "H -0.892 -1.394 -1.897", "H 0.946 0.556 -2.230", "H 2.622 1.463 0.913", "H 0.576 -3.306 -0.763", "H -1.215 -1.309 1.565", "H -1.688 -1.624 0.134", "H 1.190 -1.761 -2.241", "H 0.506 -2.703 -3.295", "H 1.832 -2.421 0.513", "H -0.139 -3.002 0.576"], "saddle 2": ["C -1.231 1.853 -2.001", "Si -1.017 1.071 -0.323", "O -2.191 1.986 0.576", "O 0.184 1.512 0.789", "O 0.454 -0.040 -1.104", "Si 1.951 0.365 -1.616", "O 2.952 -0.917 -1.511", "O 2.034 0.757 -3.208", "O 2.440 1.657 -0.727", "O -0.209 -2.248 -0.445", "P -1.515 -1.901 0.324", "O -2.677 -2.781 0.064", "O -1.190 -1.893 1.877", "O -1.816 -0.403 -0.059", "O 1.034 -0.633 2.375", "O 2.317 -2.429 0.659", "O -2.656 0.575 2.954", "H -1.256 1.089 -2.791", "H -0.373 2.513 -2.212", "H -2.142 2.466 -2.061", "H -3.045 2.096 0.136", "H -0.130 2.170 1.430", "H 2.851 -1.504 -0.721", "H 1.635 1.594 -3.486", "H 1.810 1.837 0.006", "H 0.207 -1.224 -0.846", "H 2.750 -3.262 0.902", "H 0.877 0.163 1.819", "H -0.318 -1.425 2.123", "H 1.415 -2.663 0.347", "H 1.661 -1.190 1.864", "H -2.530 1.102 2.131", "H -2.275 -0.293 2.736"], "the products' complex": ["C -0.628 2.153 -2.651", "Si -0.593 0.721 -1.501", "O -1.605 0.899 -0.210", "O -1.050 -0.642 -2.280", "O -0.765 -2.646 -0.480", "Si -1.386 -2.465 1.030", "O -2.597 -1.372 0.913", "O -2.018 -3.853 1.633", "O -0.224 -2.078 2.100", "O 1.181 0.083 1.529", "P 1.970 0.246 0.246", "O 2.877 -0.883 -0.135", "O 2.846 1.572 0.308", "O 0.957 0.537 -0.947", "O -0.512 2.095 1.926", "O 1.785 -3.250 -0.755", "O 1.295 3.698 0.627", "H -1.639 2.302 -3.061", "H -0.332 3.071 -2.118", "H 0.070 2.001 -3.489", "H -1.309 1.427 0.579", "H -1.010 -1.463 -1.727", "H -2.350 -0.510 0.496", "H -2.752 -4.269 1.157", "H 0.336 -1.275 1.892", "H 2.091 -3.893 -0.098", "H 2.298 2.410 0.425", "H -0.948 2.159 2.789", "H 0.127 1.332 1.972", "H 2.225 -2.391 -0.507", "H 0.193 -2.934 -0.569", "H 0.907 3.943 -0.227", "H 0.561 3.274 1.131"]}, "run_times": ["search by a learned potential (OrbMol-v2) plus a model of solvation (33 atoms): 933 s on 32 vCPUs (AMD EPYC).", "convergence of saddles, with the descents to their ends, by B3LYP-D4 in C-PCM water, in PySCF, 2 runs (33 atoms): 1,020 to 1,129 s each on 16 vCPUs (AMD EPYC, Intel Xeon).", "relaxation of the lowest candidates by B3LYP-D4 in C-PCM water, in PySCF, 3 runs (33 atoms): 804 to 1,106 s each on 16 vCPUs (AMD EPYC, Intel Xeon).", "vibrations by B3LYP-D4 in C-PCM water, in PySCF, 5 runs (33 atoms): 1,313 to 2,396 s each on 32 vCPUs (AMD EPYC, Intel Xeon).", "search by a learned potential (OrbMol-v2) plus a model of solvation, 3 runs (16 to 17 atoms): 89 to 438 s each on 16 vCPUs (AMD EPYC, Intel Xeon).", "relaxation of the lowest candidates by B3LYP-D4 in C-PCM water, in PySCF, 2 runs (16 to 17 atoms): 182 to 241 s each on 8 vCPUs (AMD EPYC).", "vibrations by B3LYP-D4 in C-PCM water, in PySCF, 3 runs (16 to 17 atoms): 161 to 207 s each on 16 vCPUs (AMD EPYC).", "relaxation of the lowest candidates by B3LYP-D4 in C-PCM water, in PySCF, 3 runs (8 to 16 atoms): 57 to 199 s each on 4 vCPUs (AMD EPYC).", "search by a learned potential (OrbMol-v2) plus a model of solvation, 2 runs (8 to 9 atoms): 161 to 208 s each on 4 vCPUs (AMD EPYC).", "vibrations by B3LYP-D4 in C-PCM water, in PySCF, 2 runs (8 to 9 atoms): 62 to 79 s each on 4 vCPUs (AMD EPYC).", "def2-TZVPD single points in PySCF, in four functionals in SMD water, and in ωB97M-V also in C-PCM and a vacuum, 5 runs (33 atoms): 1,612 to 2,044 s each on 8 vCPUs (Intel Xeon).", "def2-TZVPD single points in PySCF, in four functionals in SMD water, and in ωB97M-V also in C-PCM and a vacuum, 5 runs (8 to 17 atoms): 118 to 360 s each on 4 vCPUs (AMD EPYC, Intel Xeon)."]}